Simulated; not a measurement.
{"formula": "Rb3Ca2US6", "space_group": "C2/m", "property": "Bader charges", "method": {"name": "r²SCAN+rVV10, with Bader's analysis of the density", "program": "our DFT code", "known_error": "In our tests on over 100 crystals, our DFT code's and VASP's mean charges of an element differed by 0.01 e in the median, and by about 0.3 e at most, in perchlorates, where our DFT code's match a calculation with all the electrons."}, "notes": ["A Bader charge is not an oxidation state: in a salt it's usually smaller, and in an alloy it also counts how the atoms share the space.", "Our own script averages the atoms' charges, and gives any maximum of the density on a bond between two like atoms of a non-metal or metalloid to those atoms.", "The values leave out spin–orbit coupling.", "The remaining notes are on the crystal's structure and ground state.", "A partly filled 5f shell has several states in r²SCAN, and a calculation can end in one that is up to 0.1 eV per atom above the lowest, with another gap and another ranking of the magnetic orders.", "The ground state's moments on uranium are the spins alone, without the orbital moments that spin–orbit coupling brings. The real moments on uranium, and their order, may be quite different, or they may vanish.", "r²SCAN puts the filled 5f levels of uranium too high and the empty ones too low, so the real gap may be much wider than r²SCAN's.", "With spin–orbit coupling a gap in r²SCAN+rVV10 is usually too narrow, so it needn't be nearer the real one than the gap without.", "r²SCAN+rVV10 can choose the wrong magnetic order, or give one to a crystal that really has none."], "caution": "The crystal's structure or ground state is in some doubt; see the notes after the results.", "structure": {"cell": {"a": 7.089, "b": 12.266, "c": 7.928, "beta": 107.26}, "sites": [["Rb", "2a", 0, 0, 0], ["Rb", "4g", 0, 0.3262, 0], ["Ca", "4h", 0, 0.166, 0.5], ["U", "2d", 0, 0.5, 0.5], ["S", "4i", 0.2551, 0, 0.696], ["S", "8j", 0.22, 0.3443, 0.6931]], "relaxed_in": "r²SCAN+rVV10", "starting_structure": "a calculated one from the Alexandria database"}, "values": {"mean_charges_e": {"Rb": 0.8, "Ca": 1.52, "U": 2.21, "S": -1.27}, "mean_basin_volumes_Å3": {"Rb": 27.5, "Ca": 13.6, "U": 18.5, "S": 33.5}}, "ground_state": {"method": "r²SCAN+rVV10", "program": "our DFT code", "energy_above_hull_meV_per_atom": 0, "magnetic_order": "ferromagnetic", "kind_of_order_is_decided_in_this_method": false}, "notes_on_the_results": {"notes": ["The remaining notes are on the crystal's structure and ground state.", "The magnetic order is undecided, since the lowest states are too close to rank with confidence. The spins lie 7.1 Å or more apart and hardly couple, so they would be paramagnetic at all but the lowest temperatures."]}, "run_times": {"this_property": ["Our DFT code, r²SCAN+rVV10 single point with Bader charges (12 atoms, 180 k-points, spin-polarised): 47 s on 16 vCPUs (Intel Xeon)."]}}